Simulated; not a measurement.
{"formula": "BaCuScTeSe2", "space_group": "Cmcm", "property": "Seebeck coefficient against doping and temperature", "of": {"carriers": "holes"}, "method": {"name": "Boltzmann equation at a constant relaxation time, on HSE06's bands with spin–orbit coupling, as our own script fitted them to its levels and r²SCAN's", "program": "The DFT code and BoltzTraP2 26.3.1", "known_error": "In our tests on 16 doped crystals with gaps under 1 eV in r²SCAN, it missed 66 measured coefficients by 20 μV/K in the median, and nine in ten by under 70. Our checks add no k-points between the lines that a note describes, so a value can occasionally be off by several times what they show, above all where many bands cross near an edge, as in a supercell."}, "notes": ["Each mass is that of one parabolic band with as many holes and the same conductivity or Seebeck coefficient. Those are of the holes alone, and count the undoped crystal's own among them.", "The values without an axis are for grains of all orientations side by side.", "While one sign of carrier conducts, the coefficient depends on how the relaxation time changes with energy, and not on its length. The second set of values has scattering in proportion to the density of states, which in doped crystals missed measurements by more, nearly always falling short, and sometimes had the wrong sign.", "The highest power factor is sought among the dopings of 10¹⁷ to 10²¹ per cm³ that give the coefficient the carriers' own sign, and leave the Fermi level within 0.5 eV of the gap.", "Doping only moves the Fermi level in the static crystal's bands, which is crude at 10²¹ per cm³. Phonon drag and polarons are left out, and whether the crystal can be so doped or so heated isn't calculated.", "The remaining notes are on the crystal's structure and ground state.", "r²SCAN+rVV10 puts Cu's and Ag's filled d levels too high, so such a compound's gap is typically 0.6 to 1.1 eV too narrow, and can close."], "caution": "Some of these results are doubtful; see the notes after them.", "values": {"net_doping_per_cm3": [1e+18, 1e+19, 1e+20, 1e+21], "seebeck_coefficient_microvolt_per_K": {"300 K": [398, 210, 77, 26], "600 K": [502, 307, 138, 49], "900 K": [531, 368, 186, 69]}, "seebeck_coefficient_with_scattering_by_density_of_states_microvolt_per_K": {"300 K": [341, 154, 29, 3], "600 K": [432, 238, 77, 6], "900 K": [469, 294, 118, 14]}, "seebeck_coefficient_by_axis_microvolt_per_K": {"a": {"300 K": [399, 210, 77, 21], "600 K": [501, 307, 137, 43], "900 K": [526, 365, 183, 66]}, "b": {"300 K": [387, 197, 50, 33], "600 K": [471, 275, 99, 54], "900 K": [422, 329, 149, 71]}, "c": {"300 K": [400, 211, 81, 31], "600 K": [507, 313, 145, 55], "900 K": [555, 377, 196, 73]}}, "conductivity_over_relaxation_time_1e18_per_ohm_m_s": {"300 K": [0.076, 0.74, 6.1, 35], "600 K": [0.065, 0.64, 5.6, 34], "900 K": [0.059, 0.56, 5.1, 33]}, "conductivity_over_relaxation_time_by_axis_1e18_per_ohm_m_s": {"a": {"300 K": [0.13, 1.3, 11, 55], "600 K": [0.12, 1.1, 9.9, 55], "900 K": [0.1, 0.98, 8.9, 54]}, "b": {"300 K": [0.015, 0.14, 0.92, 3.2], "600 K": [0.011, 0.1, 0.74, 3.1], "900 K": [0.0087, 0.076, 0.6, 2.9]}, "c": {"300 K": [0.079, 0.77, 6.5, 46], "600 K": [0.069, 0.68, 6.1, 45], "900 K": [0.064, 0.61, 5.7, 43]}}, "undoped_seebeck_coefficient_microvolt_per_K": {"600 K": 176, "900 K": 96}, "undoped_seebeck_coefficient_with_scattering_by_density_of_states_microvolt_per_K": {"600 K": 359, "900 K": 203}, "undoped_seebeck_coefficient_by_axis_microvolt_per_K": {"a": {"600 K": 142, "900 K": 59}, "b": {"600 K": -389, "900 K": -350}, "c": {"600 K": 447, "900 K": 327}}, "undoped_conductivity_over_relaxation_time_1e18_per_ohm_m_s": {"600 K": 0.00047, "900 K": 0.017}, "undoped_conductivity_over_relaxation_time_by_axis_1e18_per_ohm_m_s": {"a": {"600 K": 0.00086, "900 K": 0.032}, "b": {"600 K": 0.00015, "900 K": 0.0051}, "c": {"600 K": 0.00041, "900 K": 0.015}}, "undoped_carriers_of_each_sign_per_cm3": {"600 K": 4300000000000000.0, "900 K": 1.8e+17}, "fermi_level_below_the_valence_band_top_eV": {"300 K": [-0.05, 0.01, 0.14, 0.47], "600 K": [-0.17, -0.05, 0.11, 0.46], "900 K": [-0.31, -0.13, 0.08, 0.44]}, "conductivity_mass_in_electron_masses": {"300 K": [0.37, 0.38, 0.46, 0.81], "600 K": [0.43, 0.44, 0.5, 0.82], "900 K": [0.5, 0.51, 0.56, 0.84]}, "seebeck_mass_in_electron_masses": {"300 K": [0.48, 0.49, 0.57, 0.86], "600 K": [0.53, 0.54, 0.59, 0.82], "900 K": [0.58, 0.58, 0.61, 0.79]}, "highest_power_factor_over_relaxation_time_1e10_W_per_m_K2_s": {"300 K": 3.8, "600 K": 11, "900 K": 18}, "doping_at_that_power_factor_per_cm3": {"300 K": 3e+19, "600 K": 1e+20, "900 K": 2e+20}, "seebeck_coefficient_at_that_power_factor_microvolt_per_K": {"300 K": 127, "600 K": 136, "900 K": 143}, "gap_of_these_bands_eV": 0.93}, "structure": {"cell": {"a": 4.112, "b": 14.274, "c": 10.663}, "sites": [["Ba", "4c", 0, 0.2315, 0.25], ["Cu", "4c", 0, 0.5319, 0.25], ["Sc", "4a", 0, 0, 0], ["Te", "4c", 0, 0.9221, 0.25], ["Se", "8f", 0, 0.3766, 0.5576]], "relaxed_in": "r²SCAN+rVV10", "starting_structure": "a calculated one from the Open Quantum Materials Database"}, "ground_state": {"method": "r²SCAN+rVV10", "program": "dft", "energy_above_hull_meV_per_atom": 40, "magnetic_order": "none"}, "notes_on_the_results": {"notes": ["The bands are r²SCAN's, corrected by a fit to HSE06's own levels at 36 k-points. Near the edges the fit misses a point that is left out of it by about 2 meV, on average.", "The bands have a gap of 0.93 eV, against a gap of 0.50 eV in r²SCAN with spin–orbit coupling. HSE06 was made self-consistent on a thin k-mesh, which can widen a narrow gap by about 0.05 eV.", "Within 0.3 eV of their top, the valence bands have maxima at Γ (one valley).", "The sums count the calculated bands' states within 1.2 eV of the band edges, with BoltzTraP2's limit on the Fermi function's argument (fd._FD_XMAX) set to 60. For the second set, our script finds the mean squared velocity at each energy in bins of 0.005 meV, on up to eight randomly shifted k-meshes.", "BoltzTraP2 interpolated the bands from 386 k-points that symmetry leaves distinct, and misses further points near the edges by about 1 meV. The crystal's lattice planes lie up to 10.7 Å apart, so each k-point near a band edge was put on a line of 12 across the zone, at right angles to those planes. As a check, the sums were repeated with lines of half as many, and with a Fourier series that is smoother from one line to the next, each time with other random shifts. That changes the given tables of Seebeck coefficients and conductivities by 3% or less, with a coefficient's size taken as at least 86 μV/K and at most 500.", "The undoped crystal's own electrons and holes change the coefficient by 10 μV/K or more up to 10¹⁸ per cm³ at 900 K, and the second set's often at heavier doping and lower temperature too. Those values hang on the gap, and on giving electrons and holes the same relaxation time.", "The undoped values hang on the gap, and the coefficient above all on the assumption that electrons and holes have the same relaxation time. At 600 K they hold only for a perfect crystal, since a real one's defects can outnumber so few carriers. At 300 K so few carriers cross the gap that they aren't given."]}, "run_times": {"this_property": ["r²SCAN single point, 2 runs (12 atoms): 13 s (48 k-points) and 22 s (144 k-points) on 4 vCPUs (AMD EPYC).", "r²SCAN single point with band energies (12 atoms, 96 k-points, bands at 99 k-points): 17 s on 16 vCPUs (AMD EPYC).", "r²SCAN single point with band energies (12 atoms, 96 k-points, bands at 8 k-points): 19 s on 4 vCPUs (AMD EPYC).", "r²SCAN+SOC single point with band energies, 6 runs (12 atoms, 81 k-points): from 24 s (bands at 51 k-points) to 73 s (bands at 79 k-points) on 16 vCPUs, summing to 4.5 min.", "Gaussian-process model of a hybrid's correction to the bands, 3 runs: 1 to 2 s each on 4 vCPUs (AMD EPYC), summing to 4 s.", "HSE06+SOC single point with band energies, 3 runs (12 atoms, 12 k-points, light settings): from 2.3 min (bands at 9 k-points) to 2.6 min (bands at 12 k-points) on 32 vCPUs (Intel Xeon), summing to 7.4 min.", "r²SCAN+SOC single point with band energies, 3 runs (12 atoms, 81 k-points, bands at 67 k-points): 58 s to 1.7 min each on 16 vCPUs (Intel Xeon), summing to 4.2 min.", "BoltzTraP2, band interpolation and Boltzmann transport, 3 runs (12 atoms, 7 bands): from 9 s to 12 s (both of those: 386 irreducible k-points) on 4 vCPUs (AMD EPYC), summing to 31 s.", "BoltzTraP2, band interpolation and search for valleys (12 atoms, 7 bands, 191 irreducible k-points): 4 s on 4 vCPUs (AMD EPYC).", "Together these used 6.4 vCPU-hours."]}}